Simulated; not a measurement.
{"step": "Al(CH3)I* → AlI* + CH3*", "face": "η₂-CuAl(001)", "about": "Part of a network of reactions for the thermal atomic layer deposition of CuAl on itself. The slab was cut from the crystal at rev-vdW-DF2's lattice (a = 12.064, b = 4.085, c = 6.914 Å), and is 11.3 Å thick, with its lowest 70% of atoms held and Al and Cu outermost. That cell is monoclinic, with β = 124.9°. In rev-vdW-DF2 it had the lowest surface energy of 43 endings of 6 low-index faces that aren't polar, each in its smallest cell, at chemical potentials midway between those of the film's equilibria with its two neighbouring solids. In rev-vdW-DF2's tests of this slab with Cl, CO and an adatom, a finer k-mesh than the energies' moved an energy of adsorption by up to 0.02 eV (1.6%), a wider cell (where the site was the same) by 0.01 eV (1.1%), and more held layers by 0.05 eV (3.6%), where the percentages are of those energies' mean size. The film is taken to be this form of the crystal, though it may grow in another, or be amorphous.", "method": "Plane-wave PAW DFT in our DFT code. rev-vdW-DF2 made the structures and vibrations, from starts that learned potentials proposed, and r²SCAN+rVV10, optB88-vdW and RPBE are single points on those structures. optB88-vdW is close kin to rev-vdW-DF2, so their agreement shows little, and RPBE has no dispersion, so it binds large fragments too weakly. A star marks what is adsorbed. Each fragment is alone in its cell on a clean face, where a film that grows is crowded and rough. Energies are electronic, with no zero-point energy unless they say so. The slab is Al60Cu55, with its lowest 80 atoms held, in a cell of 1.23 nm² by 30 Å, with a dipole correction. Its k-mesh is 2×2 shifted for structures and 3×3 shifted for energies, which are extrapolated from a Gaussian smearing of 0.2 eV. Each energy had a search for lower electronic states. rev-vdW-DF2's also tested for a magnet, and the other methods have spin only where it found one. Wavenumbers are with the slab held still, so by the reduced mass the stretch of a bond to one of its atoms is too low, by up to about half where that atom is much the lighter. Reactants and products are each at their lowest found, and apart, from runs that aren't among those timed here. Atoms count as bonded within 1.22 times the sum of their covalent radii plus 0.1 Å, and hollows of different stacking aren't told apart.", "search": "The learned potential PET-MAD began 18 scans and 40 guesses with the bonds half made, and refined the lowest, which it also tried at 24 other places. Another learned potential climbed from 32 copies of the lowest tops. DFT tried 4 of the lowest paths, and a lower one may exist. Moves between sites and conformers are taken to be faster than the step. One calculator jumped between all these structures, which is the likely cause of any warning on its trajectory's energy.", "known_errors": ["Against 15 barriers of small molecules on Ru, Rh, Ir and NiAl, derived from measurements (three are those of functionals that match molecular beams, one of them RPBE), the mean absolute error was 0.41 eV (46% of the mean size) in rev-vdW-DF2, 0.50 (55%) in r²SCAN+rVV10, 0.35 (39%) in optB88-vdW and 0.16 (18%) in RPBE. On average rev-vdW-DF2 put the 7 from the gas 0.56 eV (77%) too low, the 5 splittings on the surface 0.29 eV (31%) too low and the 3 recombinations 0.28 eV (22%) too high. In rev-vdW-DF2, 29 differences between them of over 0.2 eV (0.87 on average) were 58% off, and 86% had the right sign. So rev-vdW-DF2 missed our pass mark (0.2 eV and 25%, with differences under 50% off and 85% right in sign). RPBE met it. Trends between faces are barely tested. No measured case had a halogen, a precursor or a large ligand, or was on Mo or a silicide.", "In all 26 whole reactions that were checked against tabulated enthalpies (of metal halides, carbonyls and RuO₄), all four methods put the way from the gaseous precursor to the film too far uphill, by a mean 1.6 to 1.9 eV a molecule (47% to 57% of the mean size). Their spread doesn't show this error, and how it's shared among the steps is unknown.", "A random 162 steps were searched again on PET-MAD alone, about three times as hard and from another seed. In rev-vdW-DF2 its top was over 0.1 eV lower (about 14% of a typical barrier) in 24, and that much higher in 11. Only 10 of the lower ones were converged saddles that lead to the products, and those were at most 0.5 eV lower.", "As a test of the program alone, VASP made r²SCAN+rVV10 single points on the same structures for 1099 steps of smaller fragments without spin. Its barriers differed from our DFT code's by a mean 0.004 eV (0.6% of their mean size), and by at most 0.03."], "outcome": "The top is a saddle that was converged on DFT's forces, with a negative curvature along its mode. DFT relaxations from its two sides gave the structures before and after it. Those could stop at 0.05 eV/Å, so either may be a shelf and no true minimum.", "top_above_the_reactants_eV": {"rev-vdW-DF2": 0.65, "r²SCAN+rVV10": 0.78, "optB88-vdW": 0.61, "RPBE": 0.61, "range": "0.17 eV, 26% of their mean size (0.17 eV without RPBE)"}, "reaction_energy_eV": {"rev-vdW-DF2": -0.07, "r²SCAN+rVV10": 0.03, "optB88-vdW": -0.1, "RPBE": 0.0, "range": "0.13 eV, of values near zero (0.13 eV without RPBE)", "signs": "too near zero to tell"}, "rates": {"about": "By transition-state theory, at kT/h over the highest in free energy of the top and the two sides, with no tunnelling, diffusion or count of equivalent paths. Where two fragments meet, a constant is per site, and is to be multiplied by both coverages. The adsorbate's atoms vibrate harmonically on a rigid slab, with imaginary modes and those under 50 cm⁻¹ raised to that, which understates the entropy of what is loosely bound.", "°C": [200, 300, 400], "forward": {"rev-vdW-DF2_zero_point_change_to_the_top_eV": -0.01, "rev-vdW-DF2_prefactor_over_the_top_at_300_°C_per_s": "9.3e+11", "log10_rate_constant_per_s": {"rev-vdW-DF2": [5.1, 6.3, 7.2], "r²SCAN+rVV10": [3.7, 5.2, 6.2], "optB88-vdW": [5.6, 6.7, 7.5], "RPBE": [5.6, 6.7, 7.5], "range": [1.9, 1.5, 1.3], "range_without_RPBE": [1.9, 1.5, 1.3]}}, "backward": {"rev-vdW-DF2_zero_point_change_to_the_top_eV": 0.0, "rev-vdW-DF2_prefactor_over_the_top_at_300_°C_per_s": "1.7e+12", "log10_rate_constant_per_s": {"rev-vdW-DF2": [4.6, 5.9, 6.9], "r²SCAN+rVV10": [4.2, 5.6, 6.6], "optB88-vdW": [4.8, 6.1, 7.0], "RPBE": [5.8, 7.0, 7.7], "range": [1.6, 1.4, 1.1], "range_without_RPBE": [0.6, 0.5, 0.4]}}}, "in_rev-vdW-DF2": {"apart": {"Al(CH3)I*": "Al to 2 Al and 1 Cu; I to 1 Al", "AlI*": "Al to 3 Al and 2 Cu; I to 1 Al", "CH3*": "C to 1 Al"}, "along_the_path": {"before": {"eV_against_the_top_on_the_structures_mesh": -0.36, "parting_Al1–C2_Å": 2.07, "bonded": "Al to 3 Al and 2 Cu; C to 1 Al; I to 1 Al"}, "top": {"eV_against_the_top_on_the_structures_mesh": 0.0, "parting_Al1–C2_Å": 3.12, "bonded": "Al to 2 Al; C to 1 Al"}, "after": {"eV_against_the_top_on_the_structures_mesh": -0.6, "parting_Al1–C2_Å": 4.24, "bonded": "Al to 3 Al and 2 Cu; C to 1 Al; I to 1 Al"}}, "at_the_top": {"bonds_to_the_slab_Å": {"Al1–Al(s)": [2.54, 2.62], "C2–Al(s)": [2.01]}, "own_bonds_Å": {"C2–H3": 1.1, "C2–H4": 1.1, "C2–H5": 1.1, "Al1–I6": 2.54}, "bader_charge_e": -0.9, "bader_charges_e": {"Al1": 0.53, "C2": -0.73, "H3": 0.0, "H4": -0.01, "H5": 0.0, "I6": -0.69}, "work_function_eV": {"clean": 4.09, "with_it": 4.77}, "largest_move_of_a_slab_atom_Å": 0.37, "wavenumbers_cm-1": "16i 18 34 88 99 115 141 206 356 450 586 625 1153 1382 1398 2906 2978 3003", "structure_Å": "Al1 0.00 0.00 1.81; C2 -2.95 0.93 2.26; H3 -2.60 0.16 2.98; H4 -2.39 1.86 2.45; H5 -4.01 1.12 2.50; I6 0.30 -0.61 4.26; Al(s) 0.31 1.91 0.15; Al(s) 0.54 -1.90 0.09; Al(s) -2.97 0.36 0.34"}}, "run_times": ["a search for a fragment's poses with the learned potential PET-MAD (121 atoms): 700 s on 16 vCPUs (AMD EPYC).", "a search for a step's saddles with the learned potential PET-MAD (121 atoms): 4,278 s on 16 vCPUs (Intel Xeon).", "rev-vdW-DF2 search for a saddle and its ends in our DFT code, with the learned potential PET-MAD choosing the steps, 2 runs (121 atoms): 837 to 3,242 s each on 16 vCPUs (AMD EPYC, Intel Xeon).", "rev-vdW-DF2 relaxation of a slab in our DFT code (115 atoms): 109 s on 16 vCPUs (Intel Xeon).", "rev-vdW-DF2 single point on a slab in our DFT code, with a search for lower electronic states, 3 runs (115 to 121 atoms): 36 to 664 s each on 16 vCPUs (AMD EPYC, Intel Xeon).", "r²SCAN+rVV10 single point on a slab in our DFT code, with a search for lower electronic states, 2 runs (115 to 121 atoms): 228 to 629 s each on 16 vCPUs (AMD EPYC, Intel Xeon).", "optB88-vdW single point on a slab in our DFT code, with a search for lower electronic states, 2 runs (115 to 121 atoms): 83 to 135 s each on 16 vCPUs (AMD EPYC, Intel Xeon).", "RPBE single point on a slab in our DFT code, with a search for lower electronic states, 2 runs (115 to 121 atoms): 85 to 183 s each on 16 vCPUs (AMD EPYC, Intel Xeon).", "searches for saddles and their ends with a learned potential, and not DFT (121 atoms): 25 s on one shared H100.", "rev-vdW-DF2 force constants of an adsorbate by finite differences in our DFT code (121 atoms): 2,663 s on 16 vCPUs (Intel Xeon)."]}